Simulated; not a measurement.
{"formula": "Y4Mg3Al", "space_group": "R-3m", "property": "orbital make-up of the electronic states", "method": {"name": "r²SCAN, with Löwdin's projections of the states", "program": "our DFT code", "known_error": "In our tests on 61 crystals, our DFT code and VASP agreed within 0.05 eV on a centre and 1 point on a share nine times in ten, but another choice of orbitals often changes a share by 10 to 60% of itself, and typically moves a centre by 0.1 eV, or by 0.3 for an early metal's d and 0.7 for a metal's p."}, "notes": ["Our DFT code projects the states on free atoms' orbitals, made orthogonal by Löwdin's method, and our own script averages over energy, so counts and shares are approximate.", "A shell's centre is the mean energy of the middle 80% of its filled states, over all its element's atoms, and its marks are the means around their 10% and 90% points. Its count includes its share of the bonds, so a formally empty shell has one too.", "Energies are from the Fermi level, and states are counted down to −17 eV. A shell may have gaps between its marks, so its centre is a mean and needn't be a level. Weight in a distant band can pull a mark far out, and the centre too.", "Densities of states are of both spins, and are converged to about 5%, except beside narrow peaks and in dips. Those at the Fermi level are averaged over about 0.1 eV, so beside a steep edge they take in its tail.", "The rest of the states lies in shells that aren't named, such as most elements' outer s, or in no orbital, as between the atoms. Most metals' empty p shells aren't projected on, so their neighbours' counts and shares take in part of that weight.", "The d shell of Y is wide enough to take in part of the neighbours' states, so its weight in the filled states and at the Fermi level can be too high."], "structure": {"cell": {"a": 5.306, "c": 26.021}, "sites": [["Y", "6c", 0, 0, 0.1285], ["Y", "6c", 0, 0, 0.3788], ["Mg", "3a", 0, 0, 0], ["Mg", "6c", 0, 0, 0.2535], ["Al", "3b", 0, 0, 0.5]], "relaxed_in": "r²SCAN", "starting_structure": "a calculated one from the Alexandria database"}, "values": {"filled_shells": {"Y 4d": {"electrons_per_atom": 2.4, "centre_eV": -1.21, "lower_mark_eV": -3.2, "upper_mark_eV": -0.2}, "Al 3p": {"electrons_per_atom": 2.7, "centre_eV": -1.69, "lower_mark_eV": -3.5, "upper_mark_eV": -0.4}}, "states_at_the_fermi_level_per_eV_per_atom": 0.85, "mean_states_per_eV_per_atom_in_ranges_from_the_fermi_level": {"−1.5 to 0 eV": 0.81, "−0.3 to 0 eV": 1.06, "0 to 0.3 eV": 0.68, "0 to 1.5 eV": 0.74}, "shares_at_the_fermi_level_percent": {"Y 4d": 78, "Al 3p": 5, "the rest": 17}, "states_at_the_fermi_level_per_eV_per_atom_of_its_element": {"Y 4d": 1.33, "Al 3p": 0.33}}, "ground_state": {"method": "r²SCAN", "program": "our DFT code", "energy_above_hull_meV_per_atom": 3, "magnetic_order": "none"}, "notes_on_the_results": {"notes": ["Within 1.5 eV of the Fermi level the density of states, per eV and atom and averaged over about 0.1 eV, is highest (1.13) at +1.25 eV. Within 1.5 eV of the Fermi level it is lowest (0.48) at +0.35 eV."]}, "run_times": {"this_property": ["Our DFT code, r²SCAN single point with density of states (8 atoms, 8×8×8 k-mesh, 15×15×15 k-mesh for the density of states): 23 s on 16 vCPUs (AMD EPYC)."]}}